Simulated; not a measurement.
{"capacitor": "A film of polar (Pca2₁) ZrO₂ (001), 8 cation planes thick, at the polar bulk's lattice, between Mo(110) electrodes, with 1/2 N added for each outermost cation at the top face", "model": "It's a periodic stack at 0 K, which starts as one domain with abrupt, coherent interfaces, though the search may move their outermost anions. One slab of the electrode joins the film's top to the next image's bottom, which shorts the capacitor. The cell's area is 80.0 Å², each plane has 6 of the film's cations, and the electrodes are strained onto it. Unless a change is named, the film starts stoichiometric, with each face ending in half of a plane of O, one for each outermost cation. Polarisation is counted from the cubic fluorite's, with every O kept between its two planes of cations.", "method": "Plane-wave PAW DFT in VASP 6.6.1 at 520 eV, with 2 irreducible k-points, Gaussian smearing of 0.15 eV and no spin. For each face the learned potential PET-MAD proposed structures, from a basin-hopping search of the registry and the outermost atoms' places, at one orientation of the electrode. Where it found several low ones, they were ranked by three DFT steps each, in a film of 6 cation planes whose middle was held as in the bulk. The whole stack's atoms and its third cell vector were then relaxed in r²SCAN+rVV10, with PET-MAD proposing the steps. Every other method is a single point on that structure. A barrier is the distance from the Fermi level to the film's band edge, extrapolated to its outermost cations along the straight line of the electrostatic potential at its middle's atoms, whose slope is the field. In a polar (001) fluorite that line is fitted with a tail from each face, which falls to 31% a plane, so its field is the one that the middle would have without the faces' distortions. r²SCAN+rVV10's edges are those of a crystal that repeats the film's middle, on a Γ-centred mesh and without spin–orbit coupling. Each other method's edges are those, moved by its difference from r²SCAN+rVV10 in the bulk. r²SCAN+rVV10, PBEsol, LDA and RPBE, whose gaps are too small, are each self-consistent in the whole stack, as is TASK, whose gap is wider. The values with HSE06's edges keep r²SCAN+rVV10's potential and Fermi level in the stack. The polarisation is the Berry phase of the crystal that repeats the middle, and the displacement field adds the electrons' response to the film's field, by PBEsol's optical permittivity. A layer's offset is null where it lacks a fifth or more of the bulk's anions. A contact is a pair within 1.2 times the sum of its covalent radii, and isn't a bond where anions lie between two metals.", "known_errors": "These ideal interfaces miss our marks against measured ones, which are rough, oxidised and full of defects. Our 52 barriers with HSE06's edges are a mean of 0.6 eV (28%) off, counting three that we couldn't calculate as wholly wrong, and their changes between electrodes 0.47 eV (94%), with 71% of signs right. In GaN the Fermi level always came out too near the valence band, by up to 1.2 eV. In our own tests, HSE06 in the whole stack differed from its edges alone by a mean of 0.15 eV, and by up to 0.7 (25%). An electrode twice as thick moved two stacks' barriers by up to 0.07 eV (3%), and Quantum ESPRESSO matched VASP's PBEsol barriers to a mean of 0.01 eV (under 1%). The barriers' changes on switching also miss our mark. Eight are a mean of 0.7 eV (130%) from measured ones, which is worse than guessing no change. SrRuO₃'s screening length on BaTiO₃ is 2.1 and 3.4 times two measured ones. An electrode twice as thick moved two stacks' changes by 0.05 eV (14 and 10%). The four built-in voltages that we checked against measurements were a mean of 1.3 V (about 190%) off, and two had the wrong sign. These energies have no measured values to be checked against. Faces of nearly the same energy can have very different barriers, and the search can miss a lower one. Between HfO₂, Hf₀.₅Zr₀.₅O₂ and ZrO₂ on one electrode, beyond the usual shift between those films, 30% of the barriers differed by over 0.25 eV (14% of their mean), and the worst by 2.5 eV, which can reverse the change on switching. So such a difference may come from the face that was found, and not from the film or electrode.", "the_film's_bulk": {"lattice": "stress-free", "atoms_in_its_cell": 12, "that_cell's_r²SCAN+rVV10_edges_A": [5.269, 5.059, 5.081], "angles_deg": [90.0, 90.0, 90.0], "gaps_eV": {"r²SCAN+rVV10": 4.39, "PBEsol": 3.83, "LDA": 3.79, "RPBE": 3.93, "TASK": 5.1, "HSE06": 5.53}, "the_polar_phase's_r²SCAN+rVV10_polarisation_across_the_film_uC_per_cm2": 54.3, "its_PBEsol_optical_permittivity": 5.43}, "the_electrodes": {"crystal": "bcc Mo", "face": "Mo(110)", "r²SCAN+rVV10_bulk_a_b_c_A": [3.14, 3.14, 3.14], "principal_strains_to_fit_the_film_percent": [3.0, 1.2], "atomic_planes": 5, "atoms_in_its_first_plane": {"Mo": 11}}, "on_switching": {"about": "Each polarity has its own lowest interfaces, so these include any change in their bonding or registry, which a real electrode may not follow. The effective screening length is ε₀ times the barrier's change over the displacement field's, and is negative where that bonding outweighs the imperfect screening.", "the_bottom_electrode": {"electron_barrier_with_the_polarisation_pointing_away_less_towards_it_eV": {"the_methods_agree_in_sign": "yes"}}, "the_top_electrode": {"electron_barrier_with_the_polarisation_pointing_away_less_towards_it_eV": {"the_methods_agree_in_sign": "yes"}}, "built-in_voltage_as_the_top's_electron_barrier_less_the_bottom's_interpolated_to_no_displacement_field_V": {"the_methods_agree_in_sign": "yes"}, "mean_of_the_two_electron_barriers_upwards_less_downwards_eV": {"r²SCAN+rVV10": -0.38, "PBEsol": -0.33, "LDA": -0.32, "RPBE": -0.33, "TASK": -0.44, "the_methods_agree_in_sign": "yes"}, "energy_polarised_upwards_less_downwards_J_per_m2": {"r²SCAN+rVV10": 0.04, "PBEsol": 0.06, "LDA": 0.03, "RPBE": 0.09, "the_methods_agree_in_sign": "too close to tell", "PBEsol_on_a_finer_k-mesh": 0.06}, "r²SCAN+rVV10_voltage_on_the_top_electrode_that_would_make_both_equally_stable_to_first_order_V": -0.04}, "what_the_change_does": {"about": "These are against the same capacitor with no change. The changed face was searched afresh, so they include any change in its reconstruction or registry, which can outweigh a small change's own effect. The N comes from N₂ at 0 K, with no zero-point energy or correction of the molecule's binding.", "without_the_change": "It stays polar, with 98% of the bulk's polarisation across its middle.", "polarised_upwards": {"outcome": "It stays polar, with 88% of the bulk's polarisation across its middle.", "shift_of_the_top's_electron_barrier_eV": {"r²SCAN+rVV10": -0.56, "PBEsol": -0.47, "LDA": -0.46, "RPBE": -0.48, "TASK": -0.64, "the_methods_agree_in_sign": "yes"}, "energy_of_the_change_eV_for_each_atom_added": {"r²SCAN+rVV10": -1.98, "PBEsol": -1.9, "LDA": -2.3, "RPBE": -1.22, "the_methods_agree_in_sign": "yes", "PBEsol_on_a_finer_k-mesh": -1.93}}, "polarised_downwards": {"outcome": "It stays polar, with 96% of the bulk's polarisation across its middle.", "shift_of_the_top's_electron_barrier_eV": {"r²SCAN+rVV10": 0.1, "PBEsol": 0.09, "LDA": 0.1, "RPBE": 0.09, "TASK": 0.12, "the_methods_agree_in_sign": "yes"}, "energy_of_the_change_eV_for_each_atom_added": {"r²SCAN+rVV10": -2.05, "PBEsol": -1.99, "LDA": -2.35, "RPBE": -1.38, "the_methods_agree_in_sign": "yes", "PBEsol_on_a_finer_k-mesh": -2.03}}}, "polarised_upwards": {"outcome": "It stays polar, with 88% of the bulk's polarisation across its middle.", "between_the_outermost_cation_planes_A": 17.7, "barriers_at_the_bottom_and_top_eV": {"HSE06's edges on r²SCAN+rVV10's line-up": {"for_electrons": [1.78, 1.24], "for_holes": [3.79, 4.33]}, "r²SCAN+rVV10": {"for_electrons": [1.37, 0.83], "for_holes": [3.07, 3.6]}, "PBEsol": {"for_electrons": [1.14, 0.7], "for_holes": [2.72, 3.17]}, "LDA": {"for_electrons": [1.11, 0.66], "for_holes": [2.72, 3.17]}, "RPBE": {"for_electrons": [1.19, 0.73], "for_holes": [2.78, 3.23]}, "TASK": {"for_electrons": [1.64, 1.04], "for_holes": [3.51, 4.1]}, "PBEsol_on_a_finer_k-mesh": {"for_electrons": [1.15, 0.69], "for_holes": [2.72, 3.17]}}, "upward_field_in_the_film_MV_per_cm": {"r²SCAN+rVV10": -3.0, "PBEsol": -2.5, "LDA": -2.5, "RPBE": -2.6, "TASK": -3.4}, "r²SCAN+rVV10_in_the_middle": {"upward_polarisation_of_its_structure_at_no_field_uC_per_cm2": 47.6, "upward_displacement_field_uC_per_cm2": 46.1, "strain_across_the_film_percent": 0.1}, "r²SCAN+rVV10_cation_planes_from_the_bottom": {"height_A": [0.0, 2.51, 5.06, 7.61, 10.15, 12.69, 15.25, 17.7], "cations'_offset_above_their_layer's_anions_A": [null, 0.24, 0.26, 0.26, 0.26, 0.26, 0.25, null], "that_offset_in_the_bulk_A": [0.29, 0.29, 0.29, 0.29, 0.29, 0.29, 0.29, 0.29], "states_at_the_Fermi_level_per_eV_and_cation": [0.099, 0.0065, 0.00037, 4.6e-05, 8.4e-05, 0.0011, 0.0092, 0.12], "nearest_phase_of_each_pair_of_neighbouring_layers": ["polar upwards", "polar upwards", "polar upwards", "polar upwards", "polar upwards", "polar upwards", "polar upwards, but distorted"], "cations'_mean_Bader_charge_e": [2.44, 2.68, 2.68, 2.68, 2.68, 2.68, 2.67, 2.43]}, "r²SCAN+rVV10_interfaces": {"bottom": {"outermost_cations_to_the_electrode's_first_plane_A": 2.77, "that_plane's_buckling_A": 0.26, "outermost_non-metals'_heights_beyond_those_cations_A": {"O": [1.13, 1.16, 1.2, 1.34, 1.35, 1.48]}, "contacts_from_the_film_to_the_electrode": [{"pair": "O–Mo", "per_nm2": 18.8, "shortest_and_mean_A": [2.07, 2.18]}, {"pair": "Zr–Mo", "per_nm2": 27.5, "shortest_and_mean_A": [2.92, 3.43]}], "Bader_charge_of_the_electrode's_nearer_half_e_per_nm2": 2.95, "outermost_non-metals'_mean_Bader_charges_e": {"O": -1.25}, "search": "PET-MAD relaxed 192 structures, and DFT tried 4. In J/m² over the chosen one they had 0.00, 0.04, 0.07, 0.21 in r²SCAN+rVV10, roughly, and 0.00, 0.04, 0.13, 0.20 on PET-MAD."}, "top": {"outermost_cations_to_the_electrode's_first_plane_A": 2.71, "that_plane's_buckling_A": 0.29, "outermost_non-metals'_heights_beyond_those_cations_A": {"N": [1.4, 1.46, 1.5], "O": [0.6, 0.86, 0.88, 0.93, 0.95, 0.97]}, "contacts_from_the_film_to_the_electrode": [{"pair": "N–Mo", "per_nm2": 11.3, "shortest_and_mean_A": [2.02, 2.11]}, {"pair": "O–Mo", "per_nm2": 13.8, "shortest_and_mean_A": [2.13, 2.25]}, {"pair": "Zr–Mo", "per_nm2": 30.0, "shortest_and_mean_A": [2.83, 3.45]}], "the_film_is_reconstructed_here": "Its atoms under the outermost cations lie up to 0.6 Å from the bulk's sites.", "Bader_charge_of_the_electrode's_nearer_half_e_per_nm2": 5.08, "outermost_non-metals'_mean_Bader_charges_e": {"N": -1.43, "O": -1.27}, "search": "PET-MAD relaxed 192 structures, and DFT tried 4. In J/m² over the chosen one they had 0.01, 0.00, 0.09, 0.26 in r²SCAN+rVV10, roughly, and -0.04, 0.00, 0.06, 0.19 on PET-MAD."}}, "r²SCAN+rVV10_structure": {"formula": "O96Zr48N3Mo55", "cell_A": [[5.269, 0.0, 0.0], [0.0, 15.177, 0.0], [1.016, 3.895, 31.839]], "only_these_atoms_are_printed": "those from 0.7 Å inside the outermost cations' planes to 3.7 Å outside", "atoms_x_y_z_A": "Mo 3.43 13.21 -2.92; Mo 0.69 14.71 -2.91; Mo 2.13 6.35 -2.88; Mo 3.89 10.64 -2.83; Mo 4.95 5.02 -2.83; Mo 2.45 3.52 -2.73; Mo 0.99 11.90 -2.71; Mo 1.55 9.35 -2.70; Mo 3.01 0.78 -2.67; Mo 4.39 7.67 -2.66; Mo 5.20 2.11 -2.66; O 1.37 4.97 -1.48; O 4.16 3.69 -1.35; O 3.40 9.20 -1.34; O 0.73 13.47 -1.20; O 3.31 14.37 -1.16; O 0.65 8.34 -1.13; Zr 5.10 15.05 -0.07; Zr 2.47 7.69 -0.02; Zr 2.45 12.76 -0.02; Zr 5.11 10.05 -0.01; Zr 2.63 2.53 0.03; Zr 5.16 5.02 0.09; O 0.86 1.57 0.65; Zr 5.11 12.46 17.52; Zr 2.55 0.14 17.61; Zr 2.52 10.26 17.65; Zr 5.16 2.48 17.78; Zr 2.72 4.90 17.79; Zr 0.10 7.74 17.88; O 1.32 6.27 18.30; O 4.36 10.66 18.57; O 3.97 6.35 18.58; O 1.57 11.92 18.64; O 4.36 0.74 18.66; O 1.67 1.67 18.67; N 3.55 3.40 19.10; N 2.23 8.82 19.16; N 4.17 13.13 19.20; Mo 1.76 3.25 20.25; Mo 2.47 13.08 20.34; Mo 0.06 11.65 20.34; Mo 3.57 7.59 20.35; Mo 1.12 6.03 20.41; Mo 4.89 14.58 20.41; Mo 4.16 4.88 20.42; Mo 1.89 0.54 20.48; Mo 4.43 2.07 20.49; Mo 3.14 10.21 20.52; Mo 0.68 8.86 20.54"}}, "polarised_downwards": {"outcome": "It stays polar, with 96% of the bulk's polarisation across its middle.", "between_the_outermost_cation_planes_A": 17.73, "barriers_at_the_bottom_and_top_eV": {"HSE06's edges on r²SCAN+rVV10's line-up": {"for_electrons": [1.86, 1.92], "for_holes": [3.7, 3.63]}, "r²SCAN+rVV10": {"for_electrons": [1.45, 1.52], "for_holes": [2.97, 2.9]}, "PBEsol": {"for_electrons": [1.22, 1.27], "for_holes": [2.63, 2.58]}, "LDA": {"for_electrons": [1.17, 1.24], "for_holes": [2.64, 2.58]}, "RPBE": {"for_electrons": [1.27, 1.32], "for_holes": [2.68, 2.63]}, "TASK": {"for_electrons": [1.73, 1.82], "for_holes": [3.4, 3.3]}, "PBEsol_on_a_finer_k-mesh": {"for_electrons": [1.24, 1.27], "for_holes": [2.62, 2.59]}}, "r²SCAN+rVV10_in_the_middle": {"upward_polarisation_of_its_structure_at_no_field_uC_per_cm2": -52.4, "upward_displacement_field_uC_per_cm2": -52.2, "strain_across_the_film_percent": 0.0}, "r²SCAN+rVV10_cation_planes_from_the_bottom": {"height_A": [0.0, 2.5, 5.03, 7.57, 10.11, 12.65, 15.21, 17.73], "cations'_offset_above_their_layer's_anions_A": [null, -0.28, -0.29, -0.28, -0.28, -0.28, -0.26, null], "that_offset_in_the_bulk_A": [-0.29, -0.29, -0.29, -0.29, -0.29, -0.29, -0.29, -0.29], "states_at_the_Fermi_level_per_eV_and_cation": [0.16, 0.0086, 0.00068, 4.8e-05, 1.9e-05, 0.00023, 0.004, 0.061], "cations'_mean_Bader_charge_e": [2.27, 2.67, 2.68, 2.68, 2.68, 2.68, 2.68, 2.56]}, "r²SCAN+rVV10_interfaces": {"bottom": {"outermost_cations_to_the_electrode's_first_plane_A": 2.57, "that_plane's_buckling_A": 0.32, "outermost_non-metals'_heights_beyond_those_cations_A": {"O": [0.29, 0.38, 0.49, 0.86, 0.86, 1.13]}, "contacts_from_the_film_to_the_electrode": [{"pair": "O–Mo", "per_nm2": 11.3, "shortest_and_mean_A": [2.09, 2.16]}, {"pair": "Zr–Mo", "per_nm2": 27.5, "shortest_and_mean_A": [2.8, 3.23]}], "the_film_is_reconstructed_here": "Its atoms under the outermost cations lie up to 0.7 Å from the bulk's sites.", "Bader_charge_of_the_electrode's_nearer_half_e_per_nm2": 0.42, "outermost_non-metals'_mean_Bader_charges_e": {"O": -1.26}, "search": "PET-MAD relaxed 192 structures, and DFT tried 4. In J/m² over the chosen one they had 0.16, 0.07, 0.00, 0.05 in r²SCAN+rVV10, roughly, and -0.09, -0.02, 0.00, 0.00 on PET-MAD."}, "top": {"outermost_cations_to_the_electrode's_first_plane_A": 2.91, "that_plane's_buckling_A": 0.36, "outermost_non-metals'_heights_beyond_those_cations_A": {"N": [1.5, 1.53, 1.55], "O": [1.24, 1.29, 1.57, 1.61, 1.68, 1.69]}, "contacts_from_the_film_to_the_electrode": [{"pair": "N–Mo", "per_nm2": 11.3, "shortest_and_mean_A": [2.05, 2.14]}, {"pair": "O–Mo", "per_nm2": 20.0, "shortest_and_mean_A": [2.05, 2.16]}, {"pair": "Zr–Mo", "per_nm2": 25.0, "shortest_and_mean_A": [2.91, 3.51]}], "Bader_charge_of_the_electrode's_nearer_half_e_per_nm2": 7.23, "outermost_non-metals'_mean_Bader_charges_e": {"N": -1.42, "O": -1.21}, "search": "PET-MAD relaxed 192 structures, and DFT tried 4. In J/m² over the chosen one they had 0.00, 0.07, 0.13, 0.14 in r²SCAN+rVV10, roughly, and 0.00, 0.05, 0.11, 0.11 on PET-MAD."}}, "r²SCAN+rVV10_structure": {"formula": "O96Zr48N3Mo55", "cell_A": [[5.269, 0.0, 0.0], [0.0, 15.177, 0.0], [-2.574, -5.703, 31.876]], "only_these_atoms_are_printed": "those from 0.7 Å inside the outermost cations' planes to 3.7 Å outside", "atoms_x_y_z_A": "Mo 2.83 10.74 -2.73; Mo 5.25 12.14 -2.73; Mo 0.91 6.62 -2.61; Mo 1.24 3.85 -2.59; Mo 2.22 13.47 -2.57; Mo 3.84 5.23 -2.57; Mo 1.57 1.10 -2.57; Mo 3.95 2.44 -2.56; Mo 0.53 9.36 -2.47; Mo 4.57 14.96 -2.47; Mo 3.24 7.90 -2.42; O 4.12 11.22 -1.13; O 3.56 13.79 -0.86; O 3.81 3.81 -0.86; O 1.15 3.98 -0.49; O 0.67 9.37 -0.38; O 3.26 8.24 -0.29; Zr 5.24 2.45 -0.08; Zr 2.53 5.33 -0.08; Zr 2.52 0.20 -0.06; Zr 5.18 7.53 -0.02; Zr 2.57 10.12 0.05; Zr 5.09 12.69 0.19; Zr 2.63 7.50 17.63; Zr 0.22 15.15 17.65; Zr 0.20 5.04 17.72; Zr 2.82 12.44 17.77; Zr 0.16 10.21 17.78; Zr 2.60 2.49 17.80; O 1.89 10.89 18.97; O 4.47 11.71 19.02; N 1.10 6.58 19.22; N 1.65 0.95 19.26; N 1.34 3.79 19.28; O 3.92 5.20 19.30; O 4.08 2.37 19.34; O 4.50 14.76 19.41; O 3.43 8.08 19.42; Mo 0.05 7.98 20.48; Mo 2.08 9.38 20.54; Mo 0.65 2.35 20.57; Mo 3.05 3.81 20.60; Mo 3.33 0.93 20.62; Mo 0.37 5.16 20.62; Mo 2.73 6.55 20.63; Mo 1.02 14.72 20.68; Mo 3.94 13.24 20.68; Mo 1.67 12.06 20.74; Mo 4.49 10.65 20.85"}}, "run_times": ["r²SCAN+rVV10 relaxation of the film's bulk crystal in VASP (12 atoms): 608 s on 32 vCPUs (AMD EPYC).", "r²SCAN+rVV10, PBEsol, LDA, RPBE, TASK band edges of the film's bulk crystal in VASP (12 atoms): 92 s on 32 vCPUs (AMD EPYC).", "HSE06 band edges of the film's bulk crystal in VASP (12 atoms): 2,387 s on 32 vCPUs (AMD EPYC).", "r²SCAN+rVV10 Berry phases and PBEsol optical permittivity of the film's bulk crystal in VASP (12 atoms): 736 s on 32 vCPUs (AMD EPYC).", "r²SCAN+rVV10 relaxation of an electrode's bulk crystal in VASP (2 atoms): 164 s on 16 vCPUs (AMD EPYC).", "r²SCAN+rVV10 relaxation and single points of a molecule in VASP (2 atoms): 178 s on 16 vCPUs (AMD EPYC).", "search for an interface's structure with the learned potential PET-MAD, 4 runs (127 to 130 atoms): 527 to 817 s each on 32 vCPUs (AMD EPYC, Intel Xeon).", "first relaxation of a capacitor with the learned potential PET-MAD, 18 runs (163 to 202 atoms): 13 to 83 s each on 8 vCPUs (AMD EPYC, Intel Xeon).", "r²SCAN+rVV10 relaxation of a capacitor in VASP, with steps from PET-MAD, 19 runs (163 to 202 atoms): 1,435 to 6,405 s each on 32 vCPUs (AMD EPYC, Intel Xeon).", "r²SCAN+rVV10 single point of a capacitor in VASP, with Bader charges by critic2, 3 runs (199 to 202 atoms): 1,140 to 1,564 s each on 32 vCPUs (AMD EPYC, Intel Xeon).", "PBEsol, LDA, RPBE single points of a capacitor in VASP, 3 runs (199 to 202 atoms): 1,077 to 1,770 s each on 32 vCPUs (AMD EPYC).", "PBEsol single point of a capacitor in VASP, 3 runs (199 to 202 atoms): 996 to 1,177 s each on 32 vCPUs (AMD EPYC, Intel Xeon).", "r²SCAN+rVV10 single point of a capacitor with spin in VASP, 3 runs (199 to 202 atoms): 2,459 to 3,848 s each on 32 vCPUs (AMD EPYC, Intel Xeon).", "TASK single point of a capacitor in VASP, 3 runs (199 to 202 atoms): 1,439 to 1,681 s each on 32 vCPUs (AMD EPYC).", "r²SCAN+rVV10 band edges and Berry phase of a crystal that repeats the film's middle in VASP, 3 runs (12 atoms): 98 to 114 s each on 32 vCPUs (AMD EPYC, Intel Xeon)."]}